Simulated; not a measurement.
{"series": "Si3H8* → SiH3SiHSiH3* + H* on Mo₃Si(110)", "what_changes": "the layer that covers the face", "about": "These values are gathered from the members' own records, and the series may have further members that aren't given here. A pair of members is compared in the methods that have both. The methods disagree on it if two put it in opposite orders, each by more than any stated margin, and it's otherwise too close to tell if one is within that margin. Signs are counted likewise. A percentage is null where the mean size is within the margin. Agreement between methods doesn't show that they're right.", "quantities": [{"quantity": "the top above the free molecule, in eV", "methods_and_checks": ["Plane-wave PAW DFT. rev-vdW-DF2 made the structures and vibrations, from starts that learned potentials proposed, and r²SCAN+rVV10, optB88-vdW and RPBE are single points on those structures. optB88-vdW is close kin to rev-vdW-DF2, so their agreement shows little. RPBE has no dispersion, so it binds large fragments too weakly, to the slab and to each other. A star marks what is adsorbed. Energies are electronic, with no zero-point energy unless they say so. PET-MAD ran with D3 dispersion. A covered cell keeps its whole layer, and no barrier to getting through that is counted. Against 15 barriers of small molecules on Ru, Rh, Ir and NiAl, derived from measurements (three are those of functionals that match molecular beams, one of them RPBE), the mean absolute error was 0.41 eV (46% of the mean size) in rev-vdW-DF2, 0.50 (55%) in r²SCAN+rVV10, 0.35 (39%) in optB88-vdW and 0.16 (18%) in RPBE. On average rev-vdW-DF2 put the 7 from the gas 0.56 eV (77%) too low, the 5 splittings on the surface 0.29 eV (31%) too low and the 3 recombinations 0.28 eV (22%) too high. In rev-vdW-DF2, 29 differences between them of over 0.2 eV (0.87 on average) were 58% off, and 86% had the right sign. So rev-vdW-DF2 missed our pass mark (0.2 eV and 25%, with differences under 50% off and 85% right in sign). RPBE met it. Trends between faces are barely tested. No measured case had a halogen, a precursor or a large ligand, or was on Mo or a silicide. That check is of clean faces. Among spectators only two values were checked, water's binding among O on Ru and CO's barrier to burning among O on Rh (with 0.44 of a layer, against the measured 0.5), and the mean absolute error was 0.18 eV (20% of the mean size) in rev-vdW-DF2, 0.33 (37%) in r²SCAN+rVV10, 0.18 (21%) in optB88-vdW and 0.27 (30%) in RPBE. These are too few for a pass."], "members": [{"member": "none", "rev-vdW-DF2": -1.73, "r²SCAN+rVV10": -1.87, "optB88-vdW": -1.46, "RPBE": -0.42}, {"member": "CO*, 4 in the cell, or 3.0 a nm²", "note": "Its own record lists doubts.", "rev-vdW-DF2": -1.69, "r²SCAN+rVV10": -1.83, "optB88-vdW": -1.44, "RPBE": -0.32}, {"member": "N(CH3)2*, 5 in the cell, or 3.7 a nm²", "note": "Its own record lists doubts. ", "rev-vdW-DF2": -1.43, "r²SCAN+rVV10": -1.72, "optB88-vdW": -1.31, "RPBE": -0.02}, {"member": "PF3*, 5 in the cell, or 3.7 a nm²", "note": "Its own record lists doubts. ", "r²SCAN+rVV10": -0.71, "optB88-vdW": -0.38, "RPBE": 1.45}, {"member": "I*, 8 in the cell, or 5.9 a nm²", "note": "Its own record lists doubts. ", "rev-vdW-DF2": 0.67, "r²SCAN+rVV10": 0.71, "optB88-vdW": 0.79, "RPBE": 2.35}, {"member": "Br*, 10 in the cell, or 7.4 a nm²", "note": "Its own record lists doubts.", "rev-vdW-DF2": 0.58, "r²SCAN+rVV10": 0.66, "optB88-vdW": 0.74, "RPBE": 2.52}, {"member": "Cl*, 12 in the cell, or 8.9 a nm²", "note": "The saddle's mode hardly changes the reacting Si–H distance, so it's mainly another motion, such as a turn, a slide or an approach to the slab. Its own record lists doubts. ", "rev-vdW-DF2": 1.78, "r²SCAN+rVV10": 1.94, "optB88-vdW": 2.12, "RPBE": 3.92}, {"member": "Si*, 12 in the cell, or 8.9 a nm²", "note": "Its own record lists doubts.", "rev-vdW-DF2": -0.34, "r²SCAN+rVV10": -0.27, "optB88-vdW": -0.26, "RPBE": 0.99}, {"member": "F*, 20 in the cell, or 14.8 a nm²", "note": "Its own record lists doubts.", "rev-vdW-DF2": 0.65, "r²SCAN+rVV10": 0.48, "optB88-vdW": 0.75, "RPBE": 2.51}, {"member": "O*, 23 in the cell, or 17.0 a nm²", "note": "Its own record lists doubts. ", "r²SCAN+rVV10": 0.69, "optB88-vdW": 0.67, "RPBE": 2.15}]}]}